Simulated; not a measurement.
{"formula": "Na3Tl3NiBr8", "space_group": "R-3m", "property": "orbital make-up of the electronic states", "method": {"name": "r²SCAN+U+rVV10 (U = 2.4 eV on Ni), with Löwdin's projections of the states", "program": "our DFT code", "known_error": "In our tests on eleven compounds of Cr to Ni, VASP's U, which acts on other orbitals than our DFT code's, gave the d states 1 to 9 points more of the valence edge, in one made the lowest empty state another band's, and moved the d states' centre up by up to 0.4 eV and the anion's p down by up to 0.6 in the five where those were compared, while another choice of orbitals often changes a share by 10 to 60% of itself."}, "notes": ["Our DFT code projects the states on free atoms' orbitals, made orthogonal by Löwdin's method, and our own script averages over energy, so counts and shares are approximate.", "A shell's centre is the mean energy of the middle 80% of its filled states, over all its element's atoms, and its marks are the means around their 10% and 90% points. Its count includes its share of the bonds, so a formally empty shell has one too.", "Energies are from the valence-band top, and states are counted down to −12 eV, or −17 for Tl 6s, Tl 6p and Br 4p. A shell may have gaps between its marks, so its centre is a mean and needn't be a level. Weight in a distant band can pull a mark far out, and the centre too.", "The U lowers the filled states of the shell that it acts on and raises the empty ones, so these figures depend on its size.", "The shares of the highest filled and the lowest empty state are means over any states that are degenerate with them. Those within 0.3 eV can differ, since a flatter band nearby can outweigh that state.", "The rest of the states lies in shells that aren't named, such as most elements' outer s, or in no orbital, as between the atoms. Most metals' empty p shells aren't projected on, so their neighbours' counts and shares take in part of that weight.", "These states are calculated without spin–orbit coupling, which would split Br 4p and Tl 6p.", "The remaining notes are on the crystal's structure and ground state.", "In our tests on five chlorides and bromides, the gap in r²SCAN with a U was up to 1.5 eV too narrow.", "r²SCAN+U+rVV10 can choose the wrong magnetic order, or give one to a crystal that really has none."], "structure": {"cell": {"a": 8.373, "c": 23.021}, "sites": [["Na", "9d", 0.5, 0, 0.5], ["Tl", "9e", 0.5, 0, 0], ["Ni", "3b", 0, 0, 0.5], ["Br", "6c", 0, 0, 0.2377], ["Br", "18h", 0.1486, 0.8514, 0.5643]], "relaxed_in": "r²SCAN+U+rVV10 (U = 2.4 eV on Ni)", "starting_structure": "a calculated one from the Alexandria database"}, "values": {"filled_shells": {"Tl 6s": {"electrons_per_atom": 1.9, "centre_eV": -3.73, "lower_mark_eV": -5.1, "upper_mark_eV": -0.5}, "Tl 6p": {"electrons_per_atom": 0.8, "centre_eV": null, "lower_mark_eV": null, "upper_mark_eV": -1.5}, "Ni 3d": {"electrons_per_atom": 8.3, "centre_eV": -3.92, "lower_mark_eV": -5.5, "upper_mark_eV": -2.1}, "Br 4p": {"electrons_per_atom": 5.5, "centre_eV": -1.9, "lower_mark_eV": -3.6, "upper_mark_eV": -0.9}}, "shares_within_0.3_eV_of_the_valence_band_top_percent": {"Br 4p": 75, "Tl 6s": 23, "the rest": 1}, "shares_within_0.3_eV_of_the_conduction_band_bottom_percent": {"Ni 3d": 79, "Br 4p": 15, "Tl 6p": 3, "the rest": 2}, "shares_of_the_highest_filled_state_percent": {"Br 4p": 77, "Tl 6s": 23}, "shares_of_the_lowest_empty_state_percent": {"Ni 3d": 78, "Br 4p": 12, "Tl 6p": 7, "the rest": 3}}, "ground_state": {"method": "r²SCAN+U+rVV10", "program": "our DFT code", "energy_above_hull_meV_per_atom": 53, "magnetic_order": "antiferromagnetic"}, "notes_on_the_results": {"notes": ["Part of Tl 6p lies far down, among the s bands, which pull its lower mark down to −14.2 eV, and can pull its centre too, which comes out at −4.36 eV, so neither is given as a value.", "The remaining notes are on the crystal's structure and ground state.", "The spins lie 8.4 Å or more apart and hardly couple, so they would be paramagnetic at all but the lowest temperatures."]}, "run_times": {"this_property": ["Our DFT code, r²SCAN+U+rVV10 single point with density of states (30 atoms, 3×3×3 k-mesh, 210-point k-mesh for the density of states, spin-polarised): 6.2 min on 16 vCPUs (Intel Xeon)."]}}